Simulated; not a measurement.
{"series": "NiCp(NO)* → Ni(cyclo[CCHCHCHCH])(NO)* + H* (Cp is cyclopentadienyl, C5H5) on NiAl(110)", "what_changes": "the layer that covers the face", "about": "These values are gathered from the members' own records, and the series may have further members that aren't given here. A pair of members is compared in the methods that have both. The methods disagree on it if two put it in opposite orders, each by more than any stated margin, and it's otherwise too close to tell if one is within that margin. Signs are counted likewise. A percentage is null where the mean size is within the margin. Agreement between methods doesn't show that they're right.", "quantities": [{"quantity": "the top above the free molecule, in eV", "methods_and_checks": ["Plane-wave PAW DFT. rev-vdW-DF2 made the structures and vibrations, from starts that learned potentials proposed, and r²SCAN+rVV10, optB88-vdW and RPBE are single points on those structures. optB88-vdW is close kin to rev-vdW-DF2, so their agreement shows little. RPBE has no dispersion, so it binds large fragments too weakly, to the slab and to each other. A star marks what is adsorbed. Energies are electronic, with no zero-point energy unless they say so. PET-MAD ran with D3 dispersion. A covered cell keeps its whole layer, and no barrier to getting through that is counted. Against 15 barriers of small molecules on Ru, Rh, Ir and NiAl, derived from measurements (three are those of functionals that match molecular beams, one of them RPBE), the mean absolute error was 0.41 eV (46% of the mean size) in rev-vdW-DF2, 0.50 (55%) in r²SCAN+rVV10, 0.35 (39%) in optB88-vdW and 0.16 (18%) in RPBE. On average rev-vdW-DF2 put the 7 from the gas 0.56 eV (77%) too low, the 5 splittings on the surface 0.29 eV (31%) too low and the 3 recombinations 0.28 eV (22%) too high. In rev-vdW-DF2, 29 differences between them of over 0.2 eV (0.87 on average) were 58% off, and 86% had the right sign. So rev-vdW-DF2 missed our pass mark (0.2 eV and 25%, with differences under 50% off and 85% right in sign). RPBE met it. Trends between faces are barely tested. No measured case had a halogen, a precursor or a large ligand, or was on Mo or a silicide. That check is of clean faces. Among spectators only two values were checked, water's binding among O on Ru and CO's barrier to burning among O on Rh (with 0.44 of a layer, against the measured 0.5), and the mean absolute error was 0.18 eV (20% of the mean size) in rev-vdW-DF2, 0.33 (37%) in r²SCAN+rVV10, 0.18 (21%) in optB88-vdW and 0.27 (30%) in RPBE. These are too few for a pass."], "members": [{"member": "none", "rev-vdW-DF2": -0.57, "r²SCAN+rVV10": -0.98, "optB88-vdW": -0.57, "RPBE": 1.3}, {"member": "CH3CH(CH2)CH3*, 2 in the cell, or 2.1 a nm² (CH3CH(CH2)CH3 is isobutyl, C4H9)", "rev-vdW-DF2": -0.6, "r²SCAN+rVV10": -1.06, "optB88-vdW": -0.68, "RPBE": 1.59}, {"member": "(Cp)*, 5 in the cell, or 3.0 a nm² (Cp is cyclopentadienyl, C5H5)", "note": "Its own record lists doubts.", "rev-vdW-DF2": 0.25, "r²SCAN+rVV10": -0.05, "optB88-vdW": -0.02, "RPBE": 2.51}, {"member": "C2H5*, 4 in the cell, or 4.3 a nm²", "note": "Its own record lists doubts. ", "rev-vdW-DF2": 0.11, "r²SCAN+rVV10": -0.64, "optB88-vdW": 0.28, "RPBE": 3.13}, {"member": "CH3*, 6 in the cell, or 6.4 a nm²", "note": "Its own record lists doubts. ", "rev-vdW-DF2": 0.59, "r²SCAN+rVV10": 0.21, "optB88-vdW": 0.57, "RPBE": 3.21}, {"member": "H*, 10 in the cell, or 10.7 a nm²", "note": "Its own record lists doubts. ", "rev-vdW-DF2": 0.31, "r²SCAN+rVV10": -0.06, "optB88-vdW": 0.25, "RPBE": 2.1}, {"member": "Al*, 12 in the cell, or 12.8 a nm²", "note": "Its own record lists doubts.", "rev-vdW-DF2": -1.67, "r²SCAN+rVV10": -1.83, "optB88-vdW": -1.84, "RPBE": 0.02}, {"member": "Ni*, 21 in the cell, or 22.4 a nm²", "note": "Its own record lists doubts. ", "rev-vdW-DF2": -2.63, "r²SCAN+rVV10": -2.59, "optB88-vdW": -2.85, "RPBE": -2.06}], "agreement": {"margin": 0.05, "all methods but RPBE": {"on_each_member's_sign": {"agree": 5, "disagree": 2, "too_close_to_tell": 1}, "on_each_pair's_order": {"agree": 24, "disagree": 1, "too_close_to_tell": 3}}, "all methods": {"on_each_member's_sign": {"agree": 2, "disagree": 4, "too_close_to_tell": 2}, "on_each_pair's_order": {"agree": 24, "disagree": 4}}, "r²SCAN+rVV10 against rev-vdW-DF2": {"on_each_member's_sign": {"agree": 5, "disagree": 2, "too_close_to_tell": 1}, "on_each_pair's_order": {"agree": 26, "disagree": 0, "too_close_to_tell": 2}, "mean_difference": -0.349, "mean_absolute_difference_as_percent_of_the_mean_size": 42.6, "mean_absolute_difference_in_changes_between_members_as_percent_of_their_mean_size": 20.7}, "optB88-vdW against rev-vdW-DF2": {"on_each_member's_sign": {"agree": 7, "disagree": 0, "too_close_to_tell": 1}, "on_each_pair's_order": {"agree": 25, "disagree": 1, "too_close_to_tell": 2}, "mean_difference": -0.0813, "mean_absolute_difference_as_percent_of_the_mean_size": 14.7, "mean_absolute_difference_in_changes_between_members_as_percent_of_their_mean_size": 13.0}, "RPBE against rev-vdW-DF2": {"on_each_member's_sign": {"agree": 5, "disagree": 2, "too_close_to_tell": 1}, "on_each_pair's_order": {"agree": 24, "disagree": 3, "too_close_to_tell": 1}, "mean_difference": 2.0, "mean_absolute_difference_as_percent_of_the_mean_size": 237.9, "mean_absolute_difference_in_changes_between_members_as_percent_of_their_mean_size": 66.0}}}]}